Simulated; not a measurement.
{"film": "amorphous Ga–Zn oxide (Ga:Zn = 2:1)", "defect": "an oxygen vacancy", "method": "Plane-wave PAW DFT in VASP 6.6.1, with the potentials In_d, Ga_d_GW, Zn, O and H, at 450 eV, in a periodic amorphous cell of about 72 metal atoms, made self-consistent at the one k-point (¼, ¼, ¼). Each run begins with a rough one in PBEsol, which in a charged cell gives a BRMIX warning, as it starts from neutral atoms. Every run is a single point at a structure that r²SCAN relaxed in our DFT code, in a cell that a learned potential had quenched. A defect's structure is a minimum from a search about one site. It needn't be the lowest there, nor its charge the stable one. The cell has one defect for about 100 O, and a uniform background cancels any charge. Its O are matched to the perfect film's by the least movement, which also names any vacant site, and a distance from the defect is from the nearest of that site and its H. r²SCAN and LAK are meta-GGAs, and HSE06 is a screened hybrid. A quadrupole coupling, as NMR sees it, is C_Q = eQV_zz/h, where V_zz is the largest principal value in size of the electric field gradient at the nucleus, with the atoms at rest and no spin. η is that tensor's asymmetry, from 0 to 1, and near 1 the sign of C_Q means little. Q is 2.85783 for ²H, −25.58 for ¹⁷O, 772 for ¹¹⁵In, 107 for ⁷¹Ga and 122 for ⁶⁷Zn, in mb (Pyykkö, Mol. Phys. 116, 1328, 2018), the last good to 8%. The cores are frozen, so their polarisation is left out. The atoms described are any H, any hydroxyl's O, the nearest metal to any H on metal and, where electrons are trapped, the nearby metal or pair of metals whose spheres gain most s electrons in r²SCAN. Beside an H, those must also match the metals that hold the electrons in our DFT code. If that leaves no O or no metal, the most changed one is added, which is that within 4 Å whose 1s level the defect moves most, up or down. In, Ga and Zn count as bonded to O within 2.65, 2.35 and 2.5 Å, and to H within 2.45, 2.2 and 2.25, and H to O within 1.3.", "film's_making": "The film is modelled by 8 cubic, periodic and stoichiometric cells of 168 atoms, with no surface and no hydrogen of their own. A learned potential cooled each from a melt, at 10 K/ps from 1,900 to 700 K, at no pressure. r²SCAN relaxed the cells to zero pressure, though a cube keeps a shear stress of about 1 GPa, and aged them: it put a vacancy (neutral, and +2) or a proton at each O, or a hydride beside each metal atom, relaxed, undid that and relaxed again, and kept any form that was over 0.04 eV lower with no O–O or metal–metal bond. A wider search can still find lower ones. A sputtered or ALD film isn't made so, and its structure may differ.", "known_errors": "Against PySCF's r²SCAN with all electrons in 11 small molecules, the gradients at In, Ga and Zn were on average 10 to 12% too small with the usual potentials, and 2 to 4% with semicore ones, which free the next s and p shells. With either they were about 4% too small at O, and 3% too large at H. In four cells of amorphous InGaZnO₄, semicore potentials raised In's by 10%, Ga's by 9% and Zn's by 4%. No value here is corrected for that. In five defects' cells with the usual potentials, a cutoff of 600 eV or four k-points moved an element's in r²SCAN by under 1% on average. No larger cell was tried, and no second code has repeated a film.", "lab_check": "Against seven measured couplings of Zn, Ga and O in crystalline oxides and hydroxides, r²SCAN's median miss was 20%, which misses our bar of 15%, LAK's 20% and HSE06's 18%. r²SCAN's were 20 to 26% too small at three Ga, 43% at the one Zn, and up to 17% too large at three O. With semicore potentials, which we tried afterwards, its median miss was 18%. We found none at In or H, or in a film.", "series": "Quadrupole couplings: oxygen vacancies in amorphous Ga–Zn oxide (Ga:Zn = 2:1)", "cell": {"name": "cell 7, site 88", "atoms_with_no_defect": "Ga48 Zn24 O96", "side_Å": 12.9, "film's_density_g/cm³": 5.08}, "charge": "0", "metals_about_the_vacant_site_in_the_perfect_film": "Ga2Zn", "atoms_within_4_Å_of_the_defect_or_described_below,_by_their_numbers_in_this_cell,_xyz_in_Å": "the vacant site: 0.00 0.00 0.00; Zn 49: 1.09 0.56 -0.47; Ga 29: -1.32 0.56 -0.62; O 92: 2.40 -0.52 0.75; O 102: -0.08 -2.57 0.66; Ga 31: 1.31 -1.81 1.61; O 85: -1.51 2.52 -0.58; O 89: 2.24 -0.23 -1.98; O 79: -0.08 2.39 1.84; O 150: 1.80 2.49 -0.01; O 152: -3.10 0.47 0.18; Ga 28: 0.03 3.17 0.15; O 82: -1.96 0.26 -2.52; O 83: 0.63 1.94 -2.62; O 94: 0.53 -1.12 3.13; O 151: -2.21 -1.44 2.24; Ga 12: 3.07 -1.50 -0.79; Zn 56: 1.21 -1.73 -2.96; O 97: -0.54 -2.48 -2.63; O 123: 1.99 -2.76 -1.47; Ga 46: -1.37 -3.07 1.80; Ga 8: -1.19 -0.60 3.58; Ga 36: -0.76 1.17 -3.68", "about_this_form": ["The film doesn't go back once this defect is undone, so its changes include a lasting rearrangement."], "nuclei": [{"nucleus": "¹⁷O of atom 89", "is": "the most changed O within 4 Å", "neighbours_(and_how_many_O_each_metal_has)": "Ga at 1.87 Å (4 O), Ga at 1.94 Å (4 O), Zn at 2.06 Å (3 O), Zn at 2.07 Å (5 O)", "from_the_defect_Å": 3.0, "in_the_perfect_film": "Ga at 1.82 Å (4 O), Zn at 1.87 Å (4 O), Zn at 1.93 Å (4 O)", "moved_from_there_Å": 0.35, "in_the_perfect_film_in_r²SCAN": {"C_Q_MHz": 3.14, "η": 0.39}, "C_Q_MHz": {"r²SCAN": -2.98, "LAK": -2.79, "HSE06": -3.12}, "η": {"r²SCAN": 0.36, "LAK": 0.38, "HSE06": 0.35}}, {"nucleus": "⁷¹Ga of atom 29", "is": "a metal with a share of the trapped electrons", "neighbours": "O at 1.95, 1.97 and 2.03 Å; nearest metal Zn at 2.41 Å", "from_the_defect_Å": 1.56, "in_the_perfect_film": "O at 1.79, 1.87, 1.89 and 1.89 Å; nearest metal Ga at 2.75 Å", "moved_from_there_Å": 0.25, "s_electrons_gained_in_r²SCAN": 0.17, "in_the_perfect_film_in_r²SCAN": {"C_Q_MHz": -14.1, "η": 0.67}, "C_Q_MHz": {"r²SCAN": -31.4, "LAK": -32.6, "HSE06": -32.9}, "η": {"r²SCAN": 0.19, "LAK": 0.17, "HSE06": 0.18}}, {"nucleus": "⁶⁷Zn of atom 49", "is": "a metal with a share of the trapped electrons", "neighbours": "O at 2.06, 2.09 and 2.10 Å; nearest metal Ga at 2.41 Å", "from_the_defect_Å": 1.31, "in_the_perfect_film": "O at 1.87, 1.98, 1.99 and 2.10 Å; nearest metal Ga at 2.77 Å", "moved_from_there_Å": 0.71, "s_electrons_gained_in_r²SCAN": 0.06, "in_the_perfect_film_in_r²SCAN": {"C_Q_MHz": -23.9, "η": 0.72}, "C_Q_MHz": {"r²SCAN": -18.1, "LAK": -19.0, "HSE06": -19.4}, "η": {"r²SCAN": 0.36, "LAK": 0.36, "HSE06": 0.36}}], "other_atoms_within_4_Å": {"columns": "the atom (and its neighbours), its distance from the defect in Å, C_Q in MHz in the perfect film in r²SCAN, the same here in r²SCAN, LAK and HSE06, and η here in r²SCAN", "rows": ["O 92 (Ga2Zn2) 2.57 3.18 2.35 2.26 2.43 0.54", "O 102 (Ga2Zn) 2.66 5.70 4.10 3.85 4.22 0.85", "Ga 31 (4 O) 2.76 19.9 20.0 20.0 20.5 0.42", "O 85 (Ga3) 2.99 5.88 5.29 5.06 5.40 0.85", "O 79 (Ga2Zn) 3.02 4.59 3.99 3.76 4.13 0.42", "O 150 (Ga2Zn2) 3.07 3.66 -3.89 -3.69 -4.05 0.69", "O 152 (Ga3) 3.14 5.70 5.60 5.30 5.76 0.54", "Ga 28 (4 O) 3.17 18.3 19.8 19.9 20.5 0.82", "O 82 (Ga3Zn) 3.21 3.44 2.53 2.42 2.66 0.21", "O 83 (Ga2Zn) 3.32 2.68 3.25 3.16 3.34 0.40", "O 94 (Ga2Zn) 3.36 5.04 -5.34 -5.07 -5.52 0.87", "O 151 (Ga3) 3.46 5.66 6.07 5.70 6.25 0.23", "Ga 12 (4 O) 3.51 -17.4 28.6 28.6 29.8 0.70", "Zn 56 (5 O, was 4 O) 3.64 24.8 20.3 20.6 20.3 0.15", "O 97 (Ga2Zn) 3.66 5.80 5.47 5.11 5.61 0.53", "O 123 (GaZn2) 3.71 4.25 4.40 4.16 4.53 0.68", "Ga 46 (4 O) 3.81 -18.7 -20.1 -20.0 -20.9 0.46", "Ga 8 (4 O) 3.82 15.8 -12.7 -12.7 -13.2 0.74", "Ga 36 (4 O) 3.94 -23.2 -22.7 -22.8 -23.7 0.45"]}, "run_times": ["r²SCAN ground state, with core levels and field gradients, in VASP, 2 runs (167 to 168 atoms): 568 to 1,190 s each on 16 vCPUs (AMD EPYC).", "LAK ground state, with core levels and field gradients, in VASP (167 atoms): 597 s on 16 vCPUs (AMD EPYC).", "HSE06 ground state, with core levels and field gradients, in VASP (167 atoms): 2,572 s on 16 vCPUs (AMD EPYC)."]}